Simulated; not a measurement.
{"formula": "Y4Ge2C", "space_group": "Cmce", "property": "plasma frequency and Fermi velocity", "method": {"name": "r²SCAN", "program": "The DFT code and BoltzTraP2 26.3.1", "known_error": "In our tests on 28 metals, its plasma frequencies missed the measured ones by 13% in the median and were mostly too high, most of all in the magnets Fe and FeSn, at 1.7 and 2.6 times the measured."}, "notes": ["BoltzTraP2 interpolated the bands from 2100 irreducible k-points. The sums over the Fermi surface are at 300 K, without spin–orbit coupling. The plasma frequency is Drude's, unscreened. All electrons are taken to have one mean free path λ, which isn't calculated. Correlations that make electrons heavier are left out."], "caution": "Some of these results are doubtful; see the notes after them.", "structure": {"cell": {"a": 6.584, "b": 14.948, "c": 6.798}, "sites": [["Y", "8e", 0.25, 0.0128, 0.25], ["Y", "8f", 0, 0.1691, 0.9512], ["Ge", "8f", 0, 0.1366, 0.5198], ["C", "4a", 0, 0, 0]], "relaxed_in": "r²SCAN", "starting_structure": "a calculated one from the Alexandria database"}, "values": {"plasma_frequency_eV": 0.83, "rms_fermi_velocity_1e5_m_per_s": 3.41, "resistivity_times_mean_free_path_1e-16_ohm_m2": 261, "lowest_plasma_frequency_eV": 0.57, "highest_plasma_frequency_eV": 1.06, "resistivity_times_mean_free_path_along_best_axis_1e-16_ohm_m2": 175, "resistivity_times_mean_free_path_along_worst_axis_1e-16_ohm_m2": 434}, "ground_state": {"method": "r²SCAN", "program": "dft", "energy_above_hull_meV_per_atom": 31, "magnetic_order": "none"}, "notes_on_the_results": {"notes": ["The plasma frequency is 1.06 eV along c, 0.77 along a and 0.57 along b, with a root mean square of 0.83. On their own k-mesh, these sums have 0.054 states per eV and atom at the Fermi level.", "The resistivity times λ is 175 × 10⁻¹⁶ Ω m² along c, 287 along a and 434 along b, with a harmonic mean of 261.", "In this method it has few carriers, whose number rests on a slight overlap of the bands, so these figures are only rough.", "The remaining notes are on the crystal's structure and ground state.", "The ground state's bands, in r²SCAN, touch or overlap only slightly, and that functional can close a real gap."]}, "run_times": {"this_property": ["r²SCAN single point with band energies, 10 runs (14 atoms, 144 k-points): from 14 s (bands at 51 k-points) to 61 s (bands at 1,050 k-points) on 16 vCPUs (AMD EPYC), summing to 5.3 min.", "BoltzTraP2, band interpolation and Boltzmann transport, 5 runs (14 atoms, 6 bands): from 2 s (51 irreducible k-points) to 18 s (2,100 irreducible k-points) on 4 vCPUs (Intel Xeon), summing to 28 s.", "Together these used 87 vCPU-minutes."]}}